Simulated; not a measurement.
{"formula": "La3Ag5Zn6", "space_group": "Immm", "property": "orbital make-up of the electronic states", "method": {"name": "r²SCAN, with Löwdin's projections of the states", "program": "our DFT code", "known_error": "In our tests on 61 crystals, our DFT code and VASP agreed within 0.05 eV on a centre and 1 point on a share nine times in ten, but another choice of orbitals often changes a share by 10 to 60% of itself, and typically moves a centre by 0.1 eV, or by 0.3 for an early metal's d and 0.7 for a metal's p."}, "notes": ["Our DFT code projects the states on free atoms' orbitals, made orthogonal by Löwdin's method, and our own script averages over energy, so counts and shares are approximate.", "A shell's centre is the mean energy of the middle 80% of its filled states, over all its element's atoms, and its marks are the means around their 10% and 90% points. Its count includes its share of the bonds, so a formally empty shell has one too.", "In our tests against measurement (in arXiv:1505.05245 and arXiv:2007.11150), r²SCAN put the d states of Zn and Cd 1.6 to 3.2 eV too high.", "Energies are from the Fermi level, and states are counted down to −12 eV, or −17 for La 5d and Zn 3d. A shell may have gaps between its marks, so its centre is a mean and needn't be a level. Weight in a distant band can pull a mark far out, and the centre too.", "Densities of states are of both spins, and are converged to about 5%, except beside narrow peaks and in dips. Those at the Fermi level are averaged over about 0.1 eV, so beside a steep edge they take in its tail.", "The d shell of La is wide enough to take in part of the neighbours' states, so its weight in the filled states and at the Fermi level can be too high.", "The f shell of La is empty in the free atom, so its count is mixed in from other states, and its weight in the filled states and at the Fermi level depends much on the projection."], "caution": "Some of these results are doubtful; see the notes after them.", "structure": {"cell": {"a": 4.497, "b": 9.479, "c": 13.478}, "sites": [["La", "2a", 0, 0, 0], ["La", "4i", 0, 0, 0.2999], ["Ag", "2d", 0.5, 0, 0.5], ["Ag", "8l", 0, 0.3503, 0.3354], ["Zn", "4h", 0, 0.1939, 0.5], ["Zn", "8l", 0, 0.2891, 0.1275]], "relaxed_in": "r²SCAN", "starting_structure": "a calculated one from the Alexandria database"}, "values": {"filled_shells": {"La 5d": {"electrons_per_atom": 2.7, "centre_eV": -2.11, "lower_mark_eV": -6.0, "upper_mark_eV": -0.2}, "La 4f": {"electrons_per_atom": 0.2, "centre_eV": -1.56, "lower_mark_eV": -5.7, "upper_mark_eV": -0.1}, "Ag 4d": {"electrons_per_atom": 9.8, "centre_eV": -5.15, "lower_mark_eV": -6.1, "upper_mark_eV": -4.4}, "Zn 3d": {"electrons_per_atom": 10.0, "centre_eV": -7.46, "lower_mark_eV": -7.7, "upper_mark_eV": -7.0}}, "states_at_the_fermi_level_per_eV_per_atom": 0.49, "mean_states_per_eV_per_atom_in_ranges_from_the_fermi_level": {"−1.5 to 0 eV": 0.44, "−0.3 to 0 eV": 0.6, "0 to 0.3 eV": 0.48, "0 to 1.5 eV": 0.58}, "shares_at_the_fermi_level_percent": {"La 5d": 46, "La 4f": 5, "Ag 4d": 3, "Zn 3d": 1, "the rest": 45}, "states_at_the_fermi_level_per_eV_per_atom_of_its_element": {"La 5d": 1.06, "La 4f": 0.12, "Ag 4d": 0.04, "Zn 3d": 0.006}}, "ground_state": {"method": "r²SCAN", "program": "our DFT code", "energy_above_hull_meV_per_atom": 35, "magnetic_order": "none"}, "notes_on_the_results": {"notes": ["Within 1.5 eV of the Fermi level the density of states, per eV and atom and averaged over about 0.1 eV, is highest (0.89) at the upper end of that range. Within 1.5 eV of the Fermi level it is lowest (0.29) at the lower end of that range.", "The rest of the states lies in shells that aren't named, such as most elements' outer s, or in no orbital, as between the atoms. At the Fermi level it is so large that the named shells are a poor description. Most metals' empty p shells aren't projected on, so their neighbours' counts and shares take in part of that weight."]}, "run_times": {"this_property": ["Our DFT code, r²SCAN single point with density of states (14 atoms, 9×9×9 k-mesh, 16×16×16 k-mesh for the density of states): 4.2 min on 16 vCPUs (Intel Xeon)."]}}